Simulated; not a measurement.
{"formula": "C6H12N2O7Te", "space_group": "P-1", "property": "spin–orbit splittings at the band edges", "method": {"name": "r²SCAN with spin–orbit coupling", "program": "dft", "known_error": "In our tests on 11 semiconductors with no atom heavier than tellurium, r²SCAN's split-off energies were typically 5% under the measured ones (in Carrier and Wei, arXiv:cond-mat/0403409), while its gaps are usually too narrow, and its spin splittings have had only one test against measurement (Sakano et al., arXiv:1205.3005)."}, "notes": ["The bands, and so the gap, were made self-consistent with spin–orbit coupling, with no atom moved.", "The crystal has an inversion, which with time reversal keeps every level twofold, so no band's spins are split.", "Coordinates of k are in the reciprocal axes of the conventional cell.", "The remaining notes are on the crystal's structure and ground state.", "In a crystal of molecules, the gap in r²SCAN+rVV10 was typically 35 to 45% narrower than by G₀W₀ in our tests."], "structure": {"cell": {"a": 6.999, "b": 7.384, "c": 10.518, "alpha": 70.26, "beta": 79.05, "gamma": 89.94}, "sites": [["C", "2i", 0.0522, 0.2431, 0.3615], ["C", "2i", 0.0602, 0.2734, 0.4841], ["C", "2i", 0.1089, 0.7694, 0.4139], ["C", "2i", 0.2478, 0.354, 0.4963], ["C", "2i", 0.2758, 0.8482, 0.5679], ["C", "2i", 0.2798, 0.8306, 0.4404], ["H", "2i", 0.0547, 0.4402, 0.8779], ["H", "2i", 0.0966, 0.8554, 0.7993], ["H", "2i", 0.1103, 0.7523, 0.3155], ["H", "2i", 0.1399, 0.0245, 0.0723], ["H", "2i", 0.1823, 0.2657, 0.2816], ["H", "2i", 0.1644, 0.3013, 0.7051], ["H", "2i", 0.3569, 0.4776, 0.9252], ["H", "2i", 0.3942, 0.4206, 0.6238], ["H", "2i", 0.3735, 0.548, 0.2139], ["H", "2i", 0.4054, 0.888, 0.5975], ["H", "2i", 0.4134, 0.8632, 0.3631], ["H", "2i", 0.4379, 0.0719, 0.1138], ["O", "2i", 0.0351, 0.6304, 0.154], ["O", "2i", 0.0747, 0.8832, 0.8915], ["O", "2i", 0.2296, 0.5346, 0.9387], ["O", "2i", 0.2633, 0.9579, 0.0727], ["O", "2i", 0.3772, 0.4266, 0.3905], ["O", "2i", 0.433, 0.6213, 0.1172], ["O", "2i", 0.4722, 0.8537, 0.8571], ["N", "2i", 0.1114, 0.8167, 0.6631], ["N", "2i", 0.2726, 0.3477, 0.62], ["Te", "2i", 0.2512, 0.7485, 0.0029]], "relaxed_in": "r²SCAN+rVV10", "starting_structure": "a measured one from the Crystallography Open Database"}, "values": {"r²SCAN_gap_without_the_coupling_eV": 3.43, "r²SCAN_gap_with_the_coupling_eV": 3.43, "valence_top_at": "zone-boundary point k = (0, 0.5, 0.5)", "conduction_bottom_at": "zone-boundary point k = (0, 0.5, 0)", "valence_spin_splitting_meV": 0, "valence_spin_splitting_coefficient_α_eV_Å": 0, "conduction_spin_splitting_meV": 0, "conduction_spin_splitting_coefficient_α_eV_Å": 0}, "ground_state": {"method": "r²SCAN+rVV10", "program": "dft", "energy_above_hull_meV_per_atom": 204, "magnetic_order": "none"}, "notes_on_the_results": {"notes": ["Without the coupling, neither edge is a threefold level that lies clear of the other bands, so no split-off energy is given."]}, "run_times": {"this_property": ["r²SCAN single point, 2 runs (56 atoms): 9 s (24 k-points) and 24 s (96 k-points) on 16 vCPUs (Intel Xeon).", "r²SCAN single point with band energies, 3 runs (56 atoms, 24 k-points): from 17 s to 30 s (both of those: bands at 45 k-points) on 16 vCPUs (Intel Xeon), summing to 75 s.", "r²SCAN+SOC single point with band energies (56 atoms, 24 k-points, with a search for the band edges over many further k-points): 25 s on 16 vCPUs (Intel Xeon).", "Together these used 35 vCPU-minutes."]}}